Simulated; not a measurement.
{"formula": "HfCoSb", "space_group": "F-43m", "property": "the elastic constants, and the bulk, shear and Young's moduli, in a hybrid", "method": {"name": "small strains in a hybrid, starting from the crystal as relaxed in r²SCANh", "program": "dft", "run_in": "r²SCANh", "as_run": ["The DFT code strained the relaxed crystal in r²SCANh. Its stresses are corrected for a coarse k-mesh by runs of r²SCAN."], "in_general": "The crystal is strained slightly along each independent direction, in the hybrid that relaxed it and its own magnetic order. Each cell's atoms are relaxed on a coarse k-mesh, and r²SCAN's change of stress on a fine one corrects for that, except in a magnetic or correlated insulator, or where a strain nearly closes r²SCAN's gap. The moduli are Hill's means at 0 K. The DFT code relaxes the crystal and each strained cell's atoms, and gives the stresses. Our own scripts combine them and fit the constants."}, "notes": ["The DFT code strained the relaxed crystal in r²SCANh. Its stresses are corrected for a coarse k-mesh by runs of r²SCAN."], "values": {"bulk_modulus_in_GPa": 159, "shear_modulus_in_GPa": 96, "Young's_modulus_in_GPa": 239}, "structure": {"cell": {"a": 6.01}, "sites": [["Hf", "4a", 0, 0, 0], ["Co", "4c", 0.25, 0.25, 0.25], ["Sb", "4b", 0.5, 0.5, 0.5]], "relaxed_in": "r²SCANh", "starting_structure": "a calculated one from the Open Quantum Materials Database"}, "notes_on_the_results": {"notes": ["Elastic constants in GPa (atoms relaxed under strains of about 1%): C₁₁ = 314, C₁₂ = 80.9, C₄₄ = 84.1.", "A polycrystal, by Hill's mean: bulk modulus 159 GPa, shear modulus 95.9 GPa, Young's modulus 239 GPa, Poisson's ratio 0.25.", "Held at r²SCANh's lattice and not its own, and with its atoms relaxed, r²SCAN gives a bulk modulus of 159 GPa and a shear modulus of 93.8 GPa."]}, "run_times": {"this_calculation": ["r²SCAN relaxation in a fixed cell for the elastic constants, 3 runs (3 atoms, 7×7×7 k-mesh): from 5 s (1 step) to 10 s (4 steps) on 4 vCPUs (AMD EPYC), summing to 25 s.", "r²SCANh relaxation in a fixed cell for the elastic constants, 2 runs (3 atoms, 5×5×5 k-mesh, 2 steps): 6 to 9 s each on 16 vCPUs (AMD EPYC).", "r²SCAN single point for the elastic constants, 4 runs (3 atoms): from 4 s (5×5×5 k-mesh) to 5 s (7×7×7 k-mesh) on 4 vCPUs (AMD EPYC), summing to 18 s.", "Together these used 6.9 vCPU-minutes."]}}